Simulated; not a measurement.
{"formula": "C10H18Cl4N4O2W", "space_group": "C2/c", "property": "orbital make-up of the electronic states", "method": {"name": "r²SCAN+rVV10, with Löwdin's projections of the states", "program": "our DFT code", "known_error": "In our tests on 61 crystals, our DFT code and VASP agreed within 0.05 eV on a centre and 1 point on a share nine times in ten, but another choice of orbitals often changes a share by 10 to 60% of itself, and typically moves a centre by 0.1 eV, or by 0.3 for an early metal's d and 0.7 for a metal's p."}, "notes": ["Our DFT code projects the states on free atoms' orbitals, made orthogonal by Löwdin's method, and our own script averages over energy, so counts and shares are approximate.", "A shell's centre is the mean energy of the middle 80% of its filled states, over all its element's atoms, and its marks are the means around their 10% and 90% points. Its count includes its share of the bonds, so a formally empty shell has one too.", "Energies are from the valence-band top, and states are counted down to −12 eV. A shell may have gaps between its marks, so its centre is a mean and needn't be a level. Weight in a distant band can pull a mark far out, and the centre too.", "The shares of the highest filled and the lowest empty state are means over any states that are degenerate with them. Those within 0.3 eV can differ, since a flatter band nearby can outweigh that state.", "The rest of the states lies in shells that aren't named, such as most elements' outer s, or in no orbital, as between the atoms. Most metals' empty p shells aren't projected on, so their neighbours' counts and shares take in part of that weight.", "These states are calculated without spin–orbit coupling, which would split W 5d.", "The remaining notes are on the crystal's structure and ground state.", "Without a U, the gap in r²SCAN+rVV10 of a compound with moments on an open d shell can be several times too narrow.", "The magnetic orders were compared without spin–orbit coupling, which is strong on W, and can change which is lowest.", "r²SCAN+rVV10 can choose the wrong magnetic order, or give one to a crystal that really has none."], "caution": "Some of these results are doubtful; see the notes after them.", "values": {"filled_shells": {"N 2p": {"electrons_per_atom": 3.4, "centre_eV": -6.69, "lower_mark_eV": -11.3, "upper_mark_eV": -2.2}, "H 1s": {"electrons_per_atom": 0.6, "centre_eV": -6.81, "lower_mark_eV": -11.0, "upper_mark_eV": -3.5}, "W 5d": {"electrons_per_atom": 4.0, "centre_eV": -3.43, "lower_mark_eV": -6.2, "upper_mark_eV": -0.1}, "C 2p": {"electrons_per_atom": 2.8, "centre_eV": -5.96, "lower_mark_eV": -10.0, "upper_mark_eV": -2.2}, "O 2p": {"electrons_per_atom": 4.2, "centre_eV": -4.73, "lower_mark_eV": -8.3, "upper_mark_eV": -1.7}, "Cl 3p": {"electrons_per_atom": 5.4, "centre_eV": -3.52, "lower_mark_eV": -5.3, "upper_mark_eV": -2.3}}, "shares_within_0.3_eV_of_the_valence_band_top_percent": {"W 5d": 60, "Cl 3p": 20, "C 2p": 14, "N 2p": 4, "the rest": 2}, "shares_within_0.3_eV_of_the_conduction_band_bottom_percent": {"W 5d": 68, "Cl 3p": 28, "H 1s": 1, "C 2p": 1, "the rest": 3}, "shares_of_the_highest_filled_state_percent": {"W 5d": 59, "Cl 3p": 17, "C 2p": 17, "N 2p": 4, "the rest": 2}, "shares_of_the_lowest_empty_state_percent": {"W 5d": 68, "Cl 3p": 28, "H 1s": 1, "C 2p": 1, "the rest": 3}}, "structure": {"cell": {"a": 13.873, "b": 8.251, "c": 15.434, "beta": 101.96}, "sites": [["N", "8f", 0.1125, 0.0973, 0.1117], ["N", "8f", 0.1617, 0.0708, 0.0463], ["H", "8f", 0.0051, 0.4593, 0.3503], ["H", "8f", 0.0158, 0.032, 0.6747], ["H", "8f", 0.0446, 0.2719, 0.559], ["H", "8f", 0.0791, 0.424, 0.7271], ["H", "8f", 0.1166, 0.2053, 0.146], ["H", "8f", 0.154, 0.3616, 0.366], ["H", "8f", 0.1713, 0.1309, 0.4659], ["H", "8f", 0.2276, 0.4389, 0.2936], ["H", "8f", 0.2193, 0.2257, 0.309], ["W", "4c", 0.25, 0.25, 0], ["C", "8f", 0.0351, 0.4645, 0.2184], ["C", "8f", 0.0606, 0.0334, 0.6255], ["C", "8f", 0.0763, 0.1525, 0.5668], ["C", "8f", 0.14, 0.0821, 0.5186], ["C", "8f", 0.179, 0.3398, 0.3043], ["O", "8f", 0.0981, 0.3261, 0.2312], ["Cl", "8f", 0.1327, 0.4484, 0.0145], ["Cl", "8f", 0.169, 0.1983, 0.8528]], "relaxed_in": "r²SCAN+rVV10", "starting_structure": "a measured one from the Crystallography Open Database"}, "ground_state": {"method": "r²SCAN+rVV10", "program": "our DFT code", "energy_above_hull_meV_per_atom": 307, "magnetic_order": "antiferromagnetic"}, "notes_on_the_results": {"notes": ["What a shell has below the lowest energy that is counted, as in the 2s bands of N, O and F, is left out, so its count can be short. That limit may run through a band here, so the marks and centres of N 2p, H 1s and C 2p may depend on it."]}, "run_times": {"this_property": ["Our DFT code, r²SCAN+rVV10 single point with density of states (156 atoms, 36 k-points, 112-point k-mesh for the density of states, spin-polarised): 14 min on 16 vCPUs (Intel Xeon)."]}}